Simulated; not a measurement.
{"formula": "Mg5Pt4Au", "space_group": "P4/mmm", "property": "optical response and colour of a metal", "method": {"name": "r²SCAN", "program": "dft", "known_error": "In our tests on 21 metals, its reflectance near 633 nm missed the measured one by 4 percentage points in the median, but by 19 to 28 in copper, TiN and AuAl₂, and in an earlier test by 38 in VN."}, "notes": ["The spectrum is that of independent particles, without local fields or spin–orbit coupling. The free electrons' damping isn't calculated, but taken as 0.1 eV. The transitions between bands are smeared by 0.1 eV, and their lifetimes, which would smooth peaks and dips, are left out.", "A reflectance is a flat surface's at normal incidence, and the colour is that of its mirror reflection in daylight. They and ε are means over polarisations. The film is free-standing and has that mean ε, and the sunlight is AM1.5G. The sphere is far smaller than the wavelength, and a value for a range is a mean over photon energy.", "The lowest plasmon is taken as the first energy at which ε₁ rises through zero with an ε₂ under 2, or under 5 if that zero is sharp. The strongest peak of energy loss can lie far higher. Over 8 eV ε₁ often grazes zero, so the plasmon can be many eV wide, and another zero could have counted. Its energy hasn't been tested against measurement."], "values": {"unscreened_plasma_energy_of_free_electrons_eV": 6.61, "least_unscreened_plasma_energy_over_polarisations_eV": 6.12, "polarisation_of_plasmon_and_onset": "along c", "lowest_plasmon_eV": 15.97, "interband_onset_eV": null, "reflectance_percent": {"450 nm": 64, "550 nm": 68, "633 nm": 69, "650 nm": 69}, "permittivity_at_633_nm": {"ε1": -13, "ε2": 17}, "interband_ε2": {"0.5 eV": 66, "0.75 eV": 49, "1 eV": 27, "1.25 eV": 22, "1.5 eV": 17, "2 eV": 16, "3 eV": 8.2, "5 eV": 4.3}, "plasmonic_quality_−ε1/ε2_at_633_nm": 0.78, "colour_CIELAB": {"L*": 86, "a*": 0, "b*": 3, "C*": 3}, "sunlight_absorbed_by_an_opaque_piece_percent": 26, "daylight_through_a_10_nm_film_percent": 26, "width_of_hyperbolic_range_eV": 0.0, "absorption_of_a_small_sphere_in_water_um2_per_um3": {"400 to 700 nm": 19, "700 to 1350 nm": 3.8}, "mean_interband_ε2_from_800_to_2500_nm": 33}, "structure": {"cell": {"a": 3.009, "c": 17.495}, "sites": [["Mg", "1a", 0, 0, 0], ["Mg", "2g", 0, 0, 0.1959], ["Mg", "2g", 0, 0, 0.3912], ["Pt", "2h", 0.5, 0.5, 0.0982], ["Pt", "2h", 0.5, 0.5, 0.2951], ["Au", "1d", 0.5, 0.5, 0.5]], "relaxed_in": "r²SCAN", "starting_structure": "a calculated one from the Alexandria database"}, "ground_state": {"method": "r²SCAN", "program": "dft", "energy_above_hull_meV_per_atom": 5, "magnetic_order": "none"}, "notes_on_the_results": {"notes": ["The free electrons' plasma energy is 6.61 eV (6.1 across c and 7.5 along c). The plasmon is given for light polarised along c, where the crystal conducts best. That polarisation's ε₁ first rises through zero at 6.79 eV, but with an ε₂ of 2.8 that is too damped to count as a plasmon. With such a loss a zero counts only if its width is under a fifth of its energy, and this one's width is 4.49 eV. The lowest zero that is sharp, or has little loss, is the plasmon at 15.97 eV.", "For light polarised along c, the ε₂ of the transitions between bands is already over 1 at 0.3 eV, the lowest energy that is looked at, so no onset is given. A clear window, in which it stays under 1 just above the plasmon, is looked for only where the plasmon lies under 5 eV.", "At 633 nm, depending on the polarisation, it reflects 66% across c and 74% along c, a contrast of 8 points.", "The absorption of a small sphere of it in water has no strong, clear peak between 0.5 and 5 eV, but rises to 97 μm² per μm³ by 5 eV. The sphere's plasmon needs ε₁ near −3.5 and a small ε₂.", "From 6.79 eV to 7.41 eV, ε₁ is negative for one polarisation and positive for another. But to count as hyperbolic it has to be larger in size than ε₂ in both, and no such range is 0.05 eV wide. Within that stretch it comes nearest at 7.03 eV, where ε is −0.26 + 2.9i across c and 0.24 + 2.8i along c."]}, "run_times": {"this_property": ["r²SCAN single point with independent-particle optics (10 atoms, 392 k-points, 141 bands, k·p interpolation between the k-points): 98 s on 4 vCPUs (AMD EPYC)."]}}